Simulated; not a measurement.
{"formula": "MnPd6Au2", "space_group": "P-1", "property": "plasma frequency and Fermi velocity", "method": {"name": "r²SCAN", "program": "The DFT code and BoltzTraP2 26.3.1", "known_error": "In our tests on 28 metals, its plasma frequencies missed the measured ones by 13% in the median and were mostly too high, most of all in the magnets Fe and FeSn, at 1.7 and 2.6 times the measured."}, "notes": ["BoltzTraP2 interpolated the bands from 8304 irreducible k-points. The sums over the Fermi surface are at 300 K, without spin–orbit coupling. The plasma frequency is Drude's, unscreened. All electrons are taken to have one mean free path λ, which isn't calculated. Correlations that make electrons heavier are left out.", "These are the figures of the magnetic order that is given, and can change much with that order.", "The remaining notes are on the crystal's structure and ground state.", "r²SCAN can give a metal moments that are too large, or that the real one lacks, and can choose the wrong order."], "caution": "Some of these results are doubtful; see the notes after them.", "values": {"plasma_frequency_eV": 4.11, "rms_fermi_velocity_1e5_m_per_s": 3.94, "resistivity_times_mean_free_path_1e-16_ohm_m2": 14.0, "lowest_plasma_frequency_eV": 3.53, "highest_plasma_frequency_eV": 4.51, "resistivity_times_mean_free_path_along_best_axis_1e-16_ohm_m2": 12.5, "resistivity_times_mean_free_path_along_worst_axis_1e-16_ohm_m2": 15.7}, "structure": {"cell": {"a": 4.835, "b": 4.842, "c": 7.082, "alpha": 76.57, "beta": 83, "gamma": 59.98}, "sites": [["Mn", "1a", 0, 0, 0], ["Pd", "2i", -0.0001, 0.7812, 0.6714], ["Pd", "2i", 0.3326, 0.3327, 0.9997], ["Pd", "2i", 0.3337, 0.111, 0.6728], ["Au", "2i", 0.3308, 0.5536, 0.3295]], "relaxed_in": "r²SCAN", "starting_structure": "a calculated one from the Alexandria database"}, "ground_state": {"method": "r²SCAN", "program": "dft", "energy_above_hull_meV_per_atom": 18, "magnetic_order": "antiferromagnetic"}, "notes_on_the_results": {"notes": ["The plasma frequency is 4.51 eV at 13° from the normal to the bc plane, 4.23 at 15° from b and 3.53 at 7° from the normal to the ab plane, with a root mean square of 4.11. On their own k-mesh, these sums have 0.65 states per eV and atom at the Fermi level.", "The resistivity times λ is 12.5 × 10⁻¹⁶ Ω m² at 5° from the normal to the bc plane, 14.0 at 5° from b and 15.7 at 2° from the normal to the ab plane, with a harmonic mean of 14.0.", "These figures aren't quite converged: between the two densest k-meshes that were used, the lowest, the middle and the highest plasma frequency differ by 0.14, 0.17 and 0.13 eV, and their root mean square by 4%.", "The remaining notes are on the crystal's structure and ground state.", "Another structure of this formula, one from OQMD in space group C2/m, lies 15 meV per atom below the crystal."]}, "run_times": {"this_property": ["r²SCAN single point with band energies, 56 runs (18 atoms, 300 k-points, spin-polarised): from 61 s (bands at 160 k-points) to 9.8 min (bands at 265 k-points) on 16 vCPUs, summing to 2.2 h.", "BoltzTraP2, band interpolation and Boltzmann transport, 4 runs (18 atoms, 30 bands): from 12 s (146 irreducible k-points) to 51 s (2,914 irreducible k-points) on 4 vCPUs (AMD EPYC), summing to 98 s.", "BoltzTraP2, band interpolation and Boltzmann transport (18 atoms, 30 bands, 8,304 irreducible k-points): 2.6 min on 32 vCPUs (AMD EPYC).", "Together these used 37 vCPU-hours."]}}